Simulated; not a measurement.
{"formula": "SrPd2F8", "space_group": "C2/m", "property": "effective masses", "method": {"name": "r²SCAN without spin–orbit coupling or phonons, as the bare bands' conductivity masses, averaged over each edge's carriers at 300 K", "program": "The DFT code and BoltzTraP2 26.3.1"}, "notes": ["A carrier's mass is the harmonic mean over directions.", "The distance to the next band is the least at one k-point, among the states within 0.1 eV of the edge.", "The moments are held in their order, which a real crystal may have lost at 300 K. Another order, even of nearly the same energy, can halve or double a heavy mass.", "Values are capped at 50 mₑ. A heavier mass is only rough, and the interpolation's noise can make it far too light.", "The remaining notes are on the crystal's structure and ground state.", "r²SCAN can choose the wrong magnetic order, or give one to a crystal that really has none."], "caution": "Some of these results are doubtful; see the notes after them.", "structure": {"cell": {"a": 9.781, "b": 7.66, "c": 4.47, "beta": 97.59}, "sites": [["Sr", "2a", 0, 0, 0], ["Pd", "4i", 0.3818, 0, 0.7285], ["F", "4i", 0.1836, 0, 0.696], ["F", "4i", 0.4097, 0, 0.2351], ["F", "8j", 0.1159, 0.2487, 0.2634]], "relaxed_in": "r²SCAN", "starting_structure": "a calculated one from the Alexandria database"}, "values": {"electron_mass_mₑ": 3.3, "electron_masses_by_direction_mₑ": {"along c": 1.1, "normal to the bc plane": 40, "along b": "over 50"}, "electron_density_of_states_mass_mₑ": 13, "effective_density_of_conduction_states_at_300_K_per_cm3": 1.2e+21, "distance_to_the_next_conduction_band_of_its_spin_eV": 0.01, "hole_mass_mₑ": 2.5, "hole_masses_by_direction_mₑ": {"along c": 0.89, "normal to the bc plane": 17, "along b": 31}, "hole_density_of_states_mass_mₑ": 12, "effective_density_of_valence_states_at_300_K_per_cm3": 1e+21, "distance_to_the_next_valence_band_of_its_spin_eV": 0.0}, "ground_state": {"method": "r²SCAN", "program": "dft", "energy_above_hull_meV_per_atom": 89, "magnetic_order": "antiferromagnetic"}, "notes_on_the_results": {"notes": ["Electrons: 1.15 mₑ along c, 40.1 normal to the bc plane and over 130 along b, with a harmonic mean of 3.34. Their density-of-states mass, with all bands and valleys, is 13.0 mₑ. At the edge's own wavevector, the next band of its spin lies 0.12 eV higher. Among the states within 0.1 eV of the edge, that vertical distance falls to about 0.01 eV.", "The gap of these bands, 1.47 eV, is well under HSE06's, 3.24, so their edges may be other states than the real ones, or have other shapes.", "The magnetic cell is twice as large as the crystal's primitive cell. That folds the bands, so the next band can be the same one, brought from another wavevector.", "A check of the slopes at some points suggests that the interpolation makes the holes about 8% too heavy.", "The remaining notes are on the crystal's structure and ground state.", "Without a U, the gap in r²SCAN of a compound with moments on an open d shell can be several times too narrow."], "on_the_method": {"known_error": "We have no test on magnets or on bands as narrow as its electrons', whose masses depend strongly on the functional, and whose real carriers often hop as small polarons."}}, "run_times": {"this_property": ["r²SCAN single point with band energies, 6 runs (22 atoms, 120 k-points, spin-polarised): from 24 s (bands at 2 k-points) to 85 s (bands at 320 k-points) on 16 vCPUs (AMD EPYC), summing to 5.5 min.", "BoltzTraP2, band interpolation and Boltzmann transport (22 atoms, 24 bands, 617 irreducible k-points): 16 s on 4 vCPUs (AMD EPYC).", "Together these used 89 vCPU-minutes."]}}